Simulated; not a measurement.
{"material": "amorphous Ta₀.₆P₀.₄O₂.₅ on GaN", "family": "amorphous insulators on GaN and silicon carbide", "design": {"channel": "GaN", "host": "Ta", "guest": "P", "share": 0.4, "nitrogen": 0}, "what": "one periodic stack of amorphous Ta₀.₆P₀.₄O₂.₅ and GaN(0001), with two interfaces", "formula": "Ga120Ta18H18N120O84P12", "method": "Quenched from the melt with the learned potential PET-MAD, and partly relaxed in r²SCAN with the channel's inner planes held. The barriers use this stack's line-up, HSE06 edges for the channel, and dielectric-dependent PBE0 edges for the vibrating glass. The channel is two mirrored halves, whose backs are capped with hydrogen and face each other across a gap.", "check_against_measurements": {"summary": "Barriers for holes were compared with 18 photoemission values from three groups, mostly of simple oxides on GaN. A change of insulator within one group's values was 0.63 eV off, against 1.03 eV for predicting no change, but among the metal oxides alone it was hardly better than predicting no change. Barriers for electrons failed the same check (1.6 eV off, no better than no change), and oxynitrides, the interface's own dipole and the other properties are unchecked.", "properties": {"barrier for holes": {"bar": "missed, with an error in a change of 0.63 eV, where 0.5 was allowed and predicting no change gives 1.03", "least_change_taken_as_resolved": "0.65 eV"}}, "failed": {"barrier for electrons": "an error in a change of 1.63 eV, against a bar of 0.50 and 1.60 for predicting no change"}}, "known_limit": "Against 12 measured cases on GaN and SiC, ten of this method's conduction edges were within about 0.8 eV, as often high as low. MgO's was about 3 eV too low, and that of an oxide of Al and Ti 1.5 eV too high. So a change in the barrier for electrons between insulators was no better than predicting none.", "caveats": ["By our own rule, a cell is partly crystallised if its cations' strongest Bragg peak is over half a perfect crystal's. Glassy ones have 0.15 to 0.4 of it, and some lie between.", "The hybrid's gaps of these glasses can miss those of real films by about 2 eV either way. Silica's is 9.9 eV against a measured 8.9 (Afanas'ev and Stesmans, 2000), and MgO's barriers on GaN are 2.3 eV for holes and 0.1 for electrons, against a measured 1.2 and 2.8 (Supardan and colleagues, 2019)."], "against_photoemission": "This very pair wasn't compared. In the check's Ta₂O₅ on GaN, the insulator's conduction edge over the channel's valence edge is 0.78 eV above one group's measured value, and the barrier for holes is 0.44 eV above one group's measured value. This design may miss by another amount.", "quench_ps": 13.8, "partly_crystallised": false, "strongest_bragg_peak_of_the_cations": 0.264, "barriers_ev": {"electrons": 2.064, "holes": 1.086}, "r2scan_gap_at_one_k_point_ev": 2.16, "largest_force_left_ev_angstrom": 0.1, "structure_from_learned_potential": {"lattice_angstrom": [[9.567, 5.524, 0.0], [-9.567, 5.524, 0.0], [0.0, 0.0, 46.2]], "sites_fractional": [["Ga", 0.0014, 0.4955, 0.6058], ["Ga", 0.1619, 0.8293, 0.6085], ["Ga", 0.9978, 0.9961, 0.6053], ["Ga", 0.1663, 0.3304, 0.6029], ["Ga", 0.331, 0.6716, 0.6059], ["Ga", 0.3344, 0.1712, 0.6093], ["Ga", 0.4961, 0.5033, 0.6091], ["Ga", 0.661, 0.8302, 0.6074], ["Ga", 0.5015, 0.003, 0.6078], ["Ga", 0.6695, 0.3315, 0.6064], ["Ga", 0.834, 0.6668, 0.6083], ["Ga", 0.8285, 0.1602, 0.6037], ["N", 0.1626, 0.6661, 0.5927], ["N", 0.3305, 0.9997, 0.5961], ["N", 0.1665, 0.1628, 0.5926], ["N", 0.3317, 0.5034, 0.5927], ["N", 0.4984, 0.8372, 0.5926], ["N", 0.5033, 0.3379, 0.5946], ["N", 0.6659, 0.6645, 0.5943], ["N", 0.8295, 0.9931, 0.5927], ["N", 0.6634, 0.1648, 0.591], ["N", 0.8359, 0.5007, 0.5942], ["N", 0.9997, 0.8297, 0.5926], ["N", 0.9961, 0.3284, 0.592], ["Ga", 0.1663, 0.6673, 0.5508], ["Ga", 0.3329, 1.0, 0.5524], ["Ga", 0.1671, 0.1652, 0.5507], ["Ga", 0.3344, 0.5015, 0.5507], ["Ga", 0.5003, 0.8347, 0.5509], ["Ga", 0.5004, 0.3342, 0.5519], ["Ga", 0.6667, 0.6661, 0.5518], ["Ga", 0.8325, 0.9982, 0.5507], ["Ga", 0.6654, 0.1661, 0.55], ["Ga", 0.8336, 0.5005, 0.5514], ["Ga", 0.0001, 0.8321, 0.551], ["Ga", 0.9991, 0.3329, 0.5501], ["N", 0.0, 0.5, 0.5372], ["N", 0.1667, 0.8333, 0.5372], ["N", 0.0, 0.0, 0.5372], ["N", 0.1667, 0.3333, 0.5372], ["N", 0.3333, 0.6667, 0.5372], ["N", 0.3333, 0.1667, 0.5372], ["N", 0.5, 0.5, 0.5372], ["N", 0.6667, 0.8333, 0.5372], ["N", 0.5, 0.0, 0.5372], ["N", 0.6667, 0.3333, 0.5372], ["N", 0.8333, 0.6667, 0.5372], ["N", 0.8333, 0.1667, 0.5372], ["Ga", 0.0, 0.5, 0.4949], ["Ga", 0.1667, 0.8333, 0.4949], ["Ga", 0.0, 0.0, 0.4949], ["Ga", 0.1667, 0.3333, 0.4949], ["Ga", 0.3333, 0.6667, 0.4949], ["Ga", 0.3333, 0.1667, 0.4949], ["Ga", 0.5, 0.5, 0.4949], ["Ga", 0.6667, 0.8333, 0.4949], ["Ga", 0.5, 0.0, 0.4949], ["Ga", 0.6667, 0.3333, 0.4949], ["Ga", 0.8333, 0.6667, 0.4949], ["Ga", 0.8333, 0.1667, 0.4949], ["N", 0.1667, 0.6667, 0.481], ["N", 0.3333, 1.0, 0.481], ["N", 0.1667, 0.1667, 0.481], ["N", 0.3333, 0.5, 0.481], ["N", 0.5, 0.8333, 0.481], ["N", 0.5, 0.3333, 0.481], ["N", 0.6667, 0.6667, 0.481], ["N", 0.8333, 1.0, 0.481], ["N", 0.6667, 0.1667, 0.481], ["N", 0.8333, 0.5, 0.481], ["N", 0.0, 0.8333, 0.481], ["N", 1.0, 0.3333, 0.481], ["Ga", 0.1667, 0.6667, 0.4387], ["Ga", 0.3333, 1.0, 0.4387], ["Ga", 0.1667, 0.1667, 0.4387], ["Ga", 0.3333, 0.5, 0.4387], ["Ga", 0.5, 0.8333, 0.4387], ["Ga", 0.5, 0.3333, 0.4387], ["Ga", 0.6667, 0.6667, 0.4387], ["Ga", 0.8333, 1.0, 0.4387], ["Ga", 0.6667, 0.1667, 0.4387], ["Ga", 0.8333, 0.5, 0.4387], ["Ga", 0.0, 0.8333, 0.4387], ["Ga", 1.0, 0.3333, 0.4387], ["N", 0.0, 0.5, 0.4248], ["N", 0.1667, 0.8333, 0.4248], ["N", 0.0, 0.0, 0.4248], ["N", 0.1667, 0.3333, 0.4248], ["N", 0.3333, 0.6667, 0.4248], ["N", 0.3333, 0.1667, 0.4248], ["N", 0.5, 0.5, 0.4248], ["N", 0.6667, 0.8333, 0.4248], ["N", 0.5, 0.0, 0.4248], ["N", 0.6667, 0.3333, 0.4248], ["N", 0.8333, 0.6667, 0.4248], ["N", 0.8333, 0.1667, 0.4248], ["Ga", 0.0, 0.5, 0.3824], ["Ga", 0.1667, 0.8333, 0.3824], ["Ga", 0.0, 0.0, 0.3824], ["Ga", 0.1667, 0.3333, 0.3824], ["Ga", 0.3333, 0.6667, 0.3824], ["Ga", 0.3333, 0.1667, 0.3824], ["Ga", 0.5, 0.5, 0.3824], ["Ga", 0.6667, 0.8333, 0.3824], ["Ga", 0.5, 0.0, 0.3824], ["Ga", 0.6667, 0.3333, 0.3824], ["Ga", 0.8333, 0.6667, 0.3824], ["Ga", 0.8333, 0.1667, 0.3824], ["N", 0.1667, 0.6667, 0.3686], ["N", 0.3333, 1.0, 0.3686], ["N", 0.1667, 0.1667, 0.3686], ["N", 0.3333, 0.5, 0.3686], ["N", 0.5, 0.8333, 0.3686], ["N", 0.5, 0.3333, 0.3686], ["N", 0.6667, 0.6667, 0.3686], ["N", 0.8333, 1.0, 0.3686], ["N", 0.6667, 0.1667, 0.3686], ["N", 0.8333, 0.5, 0.3686], ["N", 0.0, 0.8333, 0.3686], ["N", 1.0, 0.3333, 0.3686], ["H", 0.3333, 1.0, 0.3465], ["H", 0.1667, 0.1667, 0.3465], ["H", 0.3333, 0.5, 0.3465], ["H", 0.5, 0.8333, 0.3465], ["H", 0.6667, 0.6667, 0.3465], ["H", 0.6667, 0.1667, 0.3465], ["H", 0.8333, 0.5, 0.3465], ["H", 0.0, 0.8333, 0.3465], ["H", 1.0, 0.3333, 0.3465], ["Ga", 0.0041, 0.5056, 0.0036], ["Ga", 0.1693, 0.8355, 0.0012], ["Ga", 0.0052, 0.0046, 0.0012], ["Ga", 0.1713, 0.3471, 0.9988], ["Ga", 0.3379, 0.6734, 0.0059], ["Ga", 0.3388, 0.1701, 0.9977], ["Ga", 0.4979, 0.4989, 0.9989], ["Ga", 0.6705, 0.8397, 1.0], ["Ga", 0.499, 0.0, 0.9994], ["Ga", 0.6662, 0.3308, 0.0018], ["Ga", 0.8334, 0.6651, 0.9985], ["Ga", 0.8378, 0.1769, 0.0015], ["N", 0.1692, 0.6722, 0.017], ["N", 0.3357, 0.0052, 0.0139], ["N", 0.1733, 0.1776, 0.0118], ["N", 0.337, 0.5038, 0.0149], ["N", 0.5067, 0.8394, 0.0151], ["N", 0.5026, 0.3361, 0.0138], ["N", 0.6671, 0.6687, 0.0117], ["N", 0.8385, 0.0075, 0.0132], ["N", 0.6657, 0.1636, 0.0146], ["N", 0.833, 0.5001, 0.0139], ["N", 0.9986, 0.8321, 0.0133], ["N", 0.0053, 0.3383, 0.0151], ["Ga", 0.1667, 0.6678, 0.058], ["Ga", 0.3342, 0.0013, 0.0559], ["Ga", 0.1688, 0.1692, 0.0552], ["Ga", 0.3337, 0.4991, 0.0567], ["Ga", 0.5019, 0.8353, 0.057], ["Ga", 0.4997, 0.3333, 0.0559], ["Ga", 0.6664, 0.6664, 0.0552], ["Ga", 0.8341, 0.0011, 0.0561], ["Ga", 0.6661, 0.1656, 0.0565], ["Ga", 0.8329, 0.5002, 0.0564], ["Ga", 0.9997, 0.8324, 0.0559], ["Ga", 0.0014, 0.3337, 0.0569], ["N", 0.0, 0.5, 0.0701], ["N", 0.1667, 0.8333, 0.0701], ["N", 0.0, 0.0, 0.0701], ["N", 0.1667, 0.3333, 0.0701], ["N", 0.3333, 0.6667, 0.0701], ["N", 0.3333, 0.1667, 0.0701], ["N", 0.5, 0.5, 0.0701], ["N", 0.6667, 0.8333, 0.0701], ["N", 0.5, 0.0, 0.0701], ["N", 0.6667, 0.3333, 0.0701], ["N", 0.8333, 0.6667, 0.0701], ["N", 0.8333, 0.1667, 0.0701], ["Ga", 0.0, 0.5, 0.1124], ["Ga", 0.1667, 0.8333, 0.1124], ["Ga", 0.0, 0.0, 0.1124], ["Ga", 0.1667, 0.3333, 0.1124], ["Ga", 0.3333, 0.6667, 0.1124], ["Ga", 0.3333, 0.1667, 0.1124], ["Ga", 0.5, 0.5, 0.1124], ["Ga", 0.6667, 0.8333, 0.1124], ["Ga", 0.5, 0.0, 0.1124], ["Ga", 0.6667, 0.3333, 0.1124], ["Ga", 0.8333, 0.6667, 0.1124], ["Ga", 0.8333, 0.1667, 0.1124], ["N", 0.1667, 0.6667, 0.1263], ["N", 0.3333, 1.0, 0.1263], ["N", 0.1667, 0.1667, 0.1263], ["N", 0.3333, 0.5, 0.1263], ["N", 0.5, 0.8333, 0.1263], ["N", 0.5, 0.3333, 0.1263], ["N", 0.6667, 0.6667, 0.1263], ["N", 0.8333, 1.0, 0.1263], ["N", 0.6667, 0.1667, 0.1263], ["N", 0.8333, 0.5, 0.1263], ["N", 0.0, 0.8333, 0.1263], ["N", 1.0, 0.3333, 0.1263], ["Ga", 0.1667, 0.6667, 0.1686], ["Ga", 0.3333, 1.0, 0.1686], ["Ga", 0.1667, 0.1667, 0.1686], ["Ga", 0.3333, 0.5, 0.1686], ["Ga", 0.5, 0.8333, 0.1686], ["Ga", 0.5, 0.3333, 0.1686], ["Ga", 0.6667, 0.6667, 0.1686], ["Ga", 0.8333, 1.0, 0.1686], ["Ga", 0.6667, 0.1667, 0.1686], ["Ga", 0.8333, 0.5, 0.1686], ["Ga", 0.0, 0.8333, 0.1686], ["Ga", 1.0, 0.3333, 0.1686], ["N", 0.0, 0.5, 0.1825], ["N", 0.1667, 0.8333, 0.1825], ["N", 0.0, 0.0, 0.1825], ["N", 0.1667, 0.3333, 0.1825], ["N", 0.3333, 0.6667, 0.1825], ["N", 0.3333, 0.1667, 0.1825], ["N", 0.5, 0.5, 0.1825], ["N", 0.6667, 0.8333, 0.1825], ["N", 0.5, 0.0, 0.1825], ["N", 0.6667, 0.3333, 0.1825], ["N", 0.8333, 0.6667, 0.1825], ["N", 0.8333, 0.1667, 0.1825], ["Ga", 0.0, 0.5, 0.2249], ["Ga", 0.1667, 0.8333, 0.2249], ["Ga", 0.0, 0.0, 0.2249], ["Ga", 0.1667, 0.3333, 0.2249], ["Ga", 0.3333, 0.6667, 0.2249], ["Ga", 0.3333, 0.1667, 0.2249], ["Ga", 0.5, 0.5, 0.2249], ["Ga", 0.6667, 0.8333, 0.2249], ["Ga", 0.5, 0.0, 0.2249], ["Ga", 0.6667, 0.3333, 0.2249], ["Ga", 0.8333, 0.6667, 0.2249], ["Ga", 0.8333, 0.1667, 0.2249], ["N", 0.1667, 0.6667, 0.2387], ["N", 0.3333, 1.0, 0.2387], ["N", 0.1667, 0.1667, 0.2387], ["N", 0.3333, 0.5, 0.2387], ["N", 0.5, 0.8333, 0.2387], ["N", 0.5, 0.3333, 0.2387], ["N", 0.6667, 0.6667, 0.2387], ["N", 0.8333, 1.0, 0.2387], ["N", 0.6667, 0.1667, 0.2387], ["N", 0.8333, 0.5, 0.2387], ["N", 0.0, 0.8333, 0.2387], ["N", 1.0, 0.3333, 0.2387], ["H", 0.3333, 1.0, 0.2608], ["H", 0.1667, 0.1667, 0.2608], ["H", 0.3333, 0.5, 0.2608], ["H", 0.5, 0.8333, 0.2608], ["H", 0.6667, 0.6667, 0.2608], ["H", 0.6667, 0.1667, 0.2608], ["H", 0.8333, 0.5, 0.2608], ["H", 0.0, 0.8333, 0.2608], ["H", 1.0, 0.3333, 0.2608], ["O", 0.4912, 0.5559, 0.6998], ["O", 0.6199, 0.7712, 0.7554], ["P", 0.8863, 0.3578, 0.8156], ["O", 0.5906, 0.4096, 0.917], ["O", 0.7942, 0.0251, 0.7613], ["P", 0.9412, 0.9055, 0.7957], ["O", 0.3225, 0.1642, 0.8958], ["Ta", 0.7566, 0.4678, 0.7618], ["O", 0.8366, 0.4095, 0.9248], ["O", 0.6568, 0.2923, 0.9623], ["O", 0.879, 0.2282, 0.8019], ["O", 0.5907, 0.8112, 0.6991], ["O", 0.9597, 0.8626, 0.7649], ["O", 0.1321, 0.7992, 0.6495], ["P", 0.1086, 0.3931, 0.6624], ["O", 0.1722, 0.4182, 0.9599], ["O", 0.151, 0.3121, 0.6426], ["O", 0.5383, 0.0526, 0.6476], ["O", 0.2883, 0.2417, 0.7075], ["O", 0.91, 0.0729, 0.9279], ["Ta", 0.0035, 0.2124, 0.7722], ["O", 0.6882, 0.2684, 0.776], ["Ta", 0.3308, 0.8363, 0.9364], ["O", 0.5025, 0.2432, 0.8101], ["O", 0.7259, 0.9103, 0.893], ["O", 0.076, 0.153, 0.7383], ["P", 0.0451, 0.0768, 0.9348], ["O", 0.5782, 0.9013, 0.7938], ["P", 0.6926, 0.8949, 0.7764], ["Ta", 0.3861, 0.8779, 0.7926], ["O", 0.2791, 0.9286, 0.9083], ["Ta", 0.7803, 0.5592, 0.9217], ["O", 0.2026, 0.6254, 0.9224], ["O", 0.8587, 0.2493, 0.9633], ["O", 0.7769, 0.8514, 0.7989], ["P", 0.1601, 0.1094, 0.7192], ["O", 0.5192, 0.3171, 0.7575], ["O", 0.8542, 0.6783, 0.648], ["O", 0.5791, 0.3673, 0.6831], ["O", 0.9382, 0.6673, 0.8972], ["O", 0.2712, 0.4393, 0.8388], ["Ta", 0.6469, 0.4164, 0.8305], ["Ta", 0.3965, 0.3221, 0.9313], ["O", 0.9354, 0.293, 0.7416], ["O", 0.1747, 0.2202, 0.9343], ["O", 0.7604, 0.3942, 0.7248], ["Ta", 0.4212, 0.3561, 0.6767], ["O", 0.3318, 0.751, 0.6967], ["P", 0.176, 0.5535, 0.9521], ["P", 0.6884, 0.1658, 0.656], ["O", 0.8266, 0.7767, 0.6998], ["O", 0.712, 0.6854, 0.9076], ["Ta", 0.8794, 0.3408, 0.7091], ["O", 0.3506, 0.2204, 0.6471], ["Ta", 0.4119, 0.5232, 0.8666], ["O", 0.694, 0.1493, 0.9229], ["O", 0.3355, 0.6525, 0.8662], ["O", 0.5965, 0.6989, 0.8624], ["O", 0.9821, 0.9579, 0.6438], ["Ta", 0.4606, 0.6885, 0.6722], ["Ta", 0.1695, 0.6756, 0.6768], ["P", 0.7257, 0.7797, 0.8815], ["O", 0.8607, 0.8292, 0.8656], ["Ta", 0.6553, 0.6966, 0.7199], ["O", 0.3616, 0.9339, 0.8254], ["O", 0.9811, 0.8293, 0.8174], ["O", 0.7227, 0.3101, 0.6435], ["O", 0.683, 0.8721, 0.9604], ["O", 0.8139, 0.6262, 0.9587], ["O", 0.4926, 0.9669, 0.9597], ["O", 0.2019, 0.0188, 0.7373], ["O", 0.2331, 0.5048, 0.6797], ["O", 0.2071, 0.8418, 0.9626], ["P", 0.5293, 0.2161, 0.7781], ["O", 0.5969, 0.7863, 0.6445], ["O", 0.017, 0.5264, 0.6983], ["O", 0.147, 0.9373, 0.8666], ["O", 0.3604, 0.4402, 0.902], ["O", 0.0453, 0.5486, 0.9648], ["O", 0.094, 0.7848, 0.702], ["O", 0.6823, 0.5156, 0.7971], ["O", 0.4556, 0.512, 0.6481], ["O", 0.3193, 0.6756, 0.9658], ["O", 0.7557, 0.3164, 0.8348], ["O", 0.0778, 0.9855, 0.9123], ["O", 0.792, 0.1256, 0.6427], ["O", 0.2983, 0.6769, 0.8032], ["Ta", 0.6714, 0.963, 0.9283], ["Ta", 0.9806, 0.7366, 0.8571], ["O", 0.8115, 0.5732, 0.8479], ["O", 0.0148, 0.4186, 0.8358], ["O", 0.516, 0.4322, 0.8531], ["O", 0.3704, 0.1835, 0.9584], ["O", 0.0737, 0.0189, 0.694], ["Ta", 0.9755, 0.8334, 0.671], ["P", 0.7633, 0.2775, 0.9437], ["P", 0.2128, 0.0117, 0.8945], ["O", 0.9921, 0.29, 0.6814], ["O", 0.108, 0.68, 0.847], ["O", 0.7167, 0.1833, 0.6886], ["O", 0.2198, 0.811, 0.7663], ["O", 0.4488, 0.059, 0.7717], ["O", 0.9041, 0.4701, 0.7936], ["Ta", 0.0832, 0.8083, 0.744], ["O", 0.0174, 0.0638, 0.7975], ["O", 0.9411, 0.6269, 0.7509], ["O", 0.1514, 0.3647, 0.7825], ["Ta", 0.2065, 0.5781, 0.8358], ["O", 0.0624, 0.4897, 0.6451], ["O", 0.4496, 0.4565, 0.9604], ["O", 0.4916, 0.8465, 0.9147], ["O", 0.324, 0.7091, 0.6449], ["O", 0.0287, 0.9933, 0.9625], ["O", 0.6862, 0.5766, 0.7425]]}, "structure_after_r2scan": {"lattice_angstrom": [[9.567, 5.524, 0.0], [-9.567, 5.524, 0.0], [0.0, 0.0, 46.2]], "sites_fractional": [["Ga", 0.0023, 0.4946, 0.6062], ["Ga", 0.1619, 0.8282, 0.6091], ["Ga", 0.0009, 0.9968, 0.6065], ["Ga", 0.1674, 0.3302, 0.6032], ["Ga", 0.3317, 0.6709, 0.606], ["Ga", 0.3351, 0.1704, 0.6093], ["Ga", 0.4965, 0.5017, 0.6091], ["Ga", 0.6607, 0.8286, 0.6076], ["Ga", 0.5024, 0.0028, 0.6082], ["Ga", 0.6707, 0.3309, 0.6067], ["Ga", 0.8347, 0.6676, 0.6086], ["Ga", 0.8295, 0.1594, 0.604], ["N", 0.1629, 0.6653, 0.593], ["N", 0.3311, 0.9986, 0.5963], ["N", 0.1677, 0.1632, 0.5926], ["N", 0.3324, 0.5029, 0.5928], ["N", 0.4989, 0.8369, 0.5928], ["N", 0.5044, 0.3371, 0.5947], ["N", 0.6661, 0.6636, 0.5943], ["N", 0.8315, 0.9921, 0.5933], ["N", 0.6644, 0.1642, 0.5911], ["N", 0.8371, 0.5009, 0.5947], ["N", 0.0008, 0.8302, 0.5929], ["N", 0.9971, 0.328, 0.5921], ["Ga", 0.1663, 0.6672, 0.551], ["Ga", 0.3329, 0.9997, 0.5525], ["Ga", 0.167, 0.1652, 0.5508], ["Ga", 0.3344, 0.5014, 0.5508], ["Ga", 0.5004, 0.8348, 0.5511], ["Ga", 0.5007, 0.3342, 0.552], ["Ga", 0.6667, 0.666, 0.5519], ["Ga", 0.8329, 0.9979, 0.551], ["Ga", 0.6655, 0.166, 0.5502], ["Ga", 0.8338, 0.5007, 0.5517], ["Ga", 0.0002, 0.8324, 0.5513], ["Ga", 0.9993, 0.333, 0.5502], ["N", 0.0, 0.5, 0.5372], ["N", 0.1667, 0.8333, 0.5372], ["N", 0.0, 0.0, 0.5372], ["N", 0.1667, 0.3333, 0.5372], ["N", 0.3333, 0.6667, 0.5372], ["N", 0.3333, 0.1667, 0.5372], ["N", 0.5, 0.5, 0.5372], ["N", 0.6667, 0.8333, 0.5372], ["N", 0.5, 0.0, 0.5372], ["N", 0.6667, 0.3333, 0.5372], ["N", 0.8333, 0.6667, 0.5372], ["N", 0.8333, 0.1667, 0.5372], ["Ga", 0.0, 0.5, 0.4949], ["Ga", 0.1667, 0.8333, 0.4949], ["Ga", 0.0, 0.0, 0.4949], ["Ga", 0.1667, 0.3333, 0.4949], ["Ga", 0.3333, 0.6667, 0.4949], ["Ga", 0.3333, 0.1667, 0.4949], ["Ga", 0.5, 0.5, 0.4949], ["Ga", 0.6667, 0.8333, 0.4949], ["Ga", 0.5, 0.0, 0.4949], ["Ga", 0.6667, 0.3333, 0.4949], ["Ga", 0.8333, 0.6667, 0.4949], ["Ga", 0.8333, 0.1667, 0.4949], ["N", 0.1667, 0.6667, 0.481], ["N", 0.3333, 1.0, 0.481], ["N", 0.1667, 0.1667, 0.481], ["N", 0.3333, 0.5, 0.481], ["N", 0.5, 0.8333, 0.481], ["N", 0.5, 0.3333, 0.481], ["N", 0.6667, 0.6667, 0.481], ["N", 0.8333, 1.0, 0.481], ["N", 0.6667, 0.1667, 0.481], ["N", 0.8333, 0.5, 0.481], ["N", 0.0, 0.8333, 0.481], ["N", 1.0, 0.3333, 0.481], ["Ga", 0.1667, 0.6667, 0.4387], ["Ga", 0.3333, 1.0, 0.4387], ["Ga", 0.1667, 0.1667, 0.4387], ["Ga", 0.3333, 0.5, 0.4387], ["Ga", 0.5, 0.8333, 0.4387], ["Ga", 0.5, 0.3333, 0.4387], ["Ga", 0.6667, 0.6667, 0.4387], ["Ga", 0.8333, 1.0, 0.4387], ["Ga", 0.6667, 0.1667, 0.4387], ["Ga", 0.8333, 0.5, 0.4387], ["Ga", 0.0, 0.8333, 0.4387], ["Ga", 1.0, 0.3333, 0.4387], ["N", 0.0, 0.5, 0.4248], ["N", 0.1667, 0.8333, 0.4248], ["N", 0.0, 0.0, 0.4248], ["N", 0.1667, 0.3333, 0.4248], ["N", 0.3333, 0.6667, 0.4248], ["N", 0.3333, 0.1667, 0.4248], ["N", 0.5, 0.5, 0.4248], ["N", 0.6667, 0.8333, 0.4248], ["N", 0.5, 0.0, 0.4248], ["N", 0.6667, 0.3333, 0.4248], ["N", 0.8333, 0.6667, 0.4248], ["N", 0.8333, 0.1667, 0.4248], ["Ga", 0.0, 0.5, 0.3824], ["Ga", 0.1667, 0.8333, 0.3824], ["Ga", 0.0, 0.0, 0.3824], ["Ga", 0.1667, 0.3333, 0.3824], ["Ga", 0.3333, 0.6667, 0.3824], ["Ga", 0.3333, 0.1667, 0.3824], ["Ga", 0.5, 0.5, 0.3824], ["Ga", 0.6667, 0.8333, 0.3824], ["Ga", 0.5, 0.0, 0.3824], ["Ga", 0.6667, 0.3333, 0.3824], ["Ga", 0.8333, 0.6667, 0.3824], ["Ga", 0.8333, 0.1667, 0.3824], ["N", 0.1667, 0.6667, 0.3686], ["N", 0.3333, 1.0, 0.3686], ["N", 0.1667, 0.1667, 0.3686], ["N", 0.3333, 0.5, 0.3686], ["N", 0.5, 0.8333, 0.3686], ["N", 0.5, 0.3333, 0.3686], ["N", 0.6667, 0.6667, 0.3686], ["N", 0.8333, 1.0, 0.3686], ["N", 0.6667, 0.1667, 0.3686], ["N", 0.8333, 0.5, 0.3686], ["N", 0.0, 0.8333, 0.3686], ["N", 1.0, 0.3333, 0.3686], ["H", 0.3333, 1.0, 0.3465], ["H", 0.1667, 0.1667, 0.3465], ["H", 0.3333, 0.5, 0.3465], ["H", 0.5, 0.8333, 0.3465], ["H", 0.6667, 0.6667, 0.3465], ["H", 0.6667, 0.1667, 0.3465], ["H", 0.8333, 0.5, 0.3465], ["H", 0.0, 0.8333, 0.3465], ["H", 1.0, 0.3333, 0.3465], ["Ga", 0.0028, 0.5042, 0.0032], ["Ga", 0.1672, 0.8339, 0.0004], ["Ga", 0.0031, 0.0031, 0.0011], ["Ga", 0.1693, 0.3451, 0.9986], ["Ga", 0.336, 0.6716, 0.0057], ["Ga", 0.3368, 0.1684, 0.9973], ["Ga", 0.4952, 0.4964, 0.998], ["Ga", 0.6692, 0.8393, 0.9992], ["Ga", 0.4959, 0.9989, 0.0003], ["Ga", 0.6646, 0.3287, 0.0012], ["Ga", 0.8314, 0.6632, 0.9974], ["Ga", 0.8353, 0.1745, 0.0013], ["N", 0.1677, 0.6711, 0.0168], ["N", 0.3319, 0.0034, 0.0141], ["N", 0.1713, 0.1758, 0.0117], ["N", 0.3357, 0.5022, 0.0147], ["N", 0.5052, 0.8375, 0.015], ["N", 0.5014, 0.3347, 0.0134], ["N", 0.6654, 0.6673, 0.0111], ["N", 0.8365, 0.006, 0.0134], ["N", 0.6643, 0.1627, 0.0148], ["N", 0.8316, 0.4989, 0.0136], ["N", 0.9965, 0.8305, 0.013], ["N", 0.0031, 0.3365, 0.015], ["Ga", 0.1665, 0.6679, 0.0577], ["Ga", 0.3332, 0.0009, 0.0559], ["Ga", 0.1685, 0.169, 0.0551], ["Ga", 0.3336, 0.499, 0.0565], ["Ga", 0.5018, 0.8351, 0.0568], ["Ga", 0.4996, 0.3332, 0.0556], ["Ga", 0.6662, 0.6663, 0.0548], ["Ga", 0.8336, 0.0009, 0.0559], ["Ga", 0.666, 0.1657, 0.0566], ["Ga", 0.8326, 0.5002, 0.0561], ["Ga", 0.9993, 0.8319, 0.0556], ["Ga", 0.0011, 0.3335, 0.0567], ["N", 0.0, 0.5, 0.0701], ["N", 0.1667, 0.8333, 0.0701], ["N", 0.0, 0.0, 0.0701], ["N", 0.1667, 0.3333, 0.0701], ["N", 0.3333, 0.6667, 0.0701], ["N", 0.3333, 0.1667, 0.0701], ["N", 0.5, 0.5, 0.0701], ["N", 0.6667, 0.8333, 0.0701], ["N", 0.5, 0.0, 0.0701], ["N", 0.6667, 0.3333, 0.0701], ["N", 0.8333, 0.6667, 0.0701], ["N", 0.8333, 0.1667, 0.0701], ["Ga", 0.0, 0.5, 0.1124], ["Ga", 0.1667, 0.8333, 0.1124], ["Ga", 0.0, 0.0, 0.1124], ["Ga", 0.1667, 0.3333, 0.1124], ["Ga", 0.3333, 0.6667, 0.1124], ["Ga", 0.3333, 0.1667, 0.1124], ["Ga", 0.5, 0.5, 0.1124], ["Ga", 0.6667, 0.8333, 0.1124], ["Ga", 0.5, 0.0, 0.1124], ["Ga", 0.6667, 0.3333, 0.1124], ["Ga", 0.8333, 0.6667, 0.1124], ["Ga", 0.8333, 0.1667, 0.1124], ["N", 0.1667, 0.6667, 0.1263], ["N", 0.3333, 1.0, 0.1263], ["N", 0.1667, 0.1667, 0.1263], ["N", 0.3333, 0.5, 0.1263], ["N", 0.5, 0.8333, 0.1263], ["N", 0.5, 0.3333, 0.1263], ["N", 0.6667, 0.6667, 0.1263], ["N", 0.8333, 1.0, 0.1263], ["N", 0.6667, 0.1667, 0.1263], ["N", 0.8333, 0.5, 0.1263], ["N", 0.0, 0.8333, 0.1263], ["N", 1.0, 0.3333, 0.1263], ["Ga", 0.1667, 0.6667, 0.1686], ["Ga", 0.3333, 1.0, 0.1686], ["Ga", 0.1667, 0.1667, 0.1686], ["Ga", 0.3333, 0.5, 0.1686], ["Ga", 0.5, 0.8333, 0.1686], ["Ga", 0.5, 0.3333, 0.1686], ["Ga", 0.6667, 0.6667, 0.1686], ["Ga", 0.8333, 1.0, 0.1686], ["Ga", 0.6667, 0.1667, 0.1686], ["Ga", 0.8333, 0.5, 0.1686], ["Ga", 0.0, 0.8333, 0.1686], ["Ga", 1.0, 0.3333, 0.1686], ["N", 0.0, 0.5, 0.1825], ["N", 0.1667, 0.8333, 0.1825], ["N", 0.0, 0.0, 0.1825], ["N", 0.1667, 0.3333, 0.1825], ["N", 0.3333, 0.6667, 0.1825], ["N", 0.3333, 0.1667, 0.1825], ["N", 0.5, 0.5, 0.1825], ["N", 0.6667, 0.8333, 0.1825], ["N", 0.5, 0.0, 0.1825], ["N", 0.6667, 0.3333, 0.1825], ["N", 0.8333, 0.6667, 0.1825], ["N", 0.8333, 0.1667, 0.1825], ["Ga", 0.0, 0.5, 0.2249], ["Ga", 0.1667, 0.8333, 0.2249], ["Ga", 0.0, 0.0, 0.2249], ["Ga", 0.1667, 0.3333, 0.2249], ["Ga", 0.3333, 0.6667, 0.2249], ["Ga", 0.3333, 0.1667, 0.2249], ["Ga", 0.5, 0.5, 0.2249], ["Ga", 0.6667, 0.8333, 0.2249], ["Ga", 0.5, 0.0, 0.2249], ["Ga", 0.6667, 0.3333, 0.2249], ["Ga", 0.8333, 0.6667, 0.2249], ["Ga", 0.8333, 0.1667, 0.2249], ["N", 0.1667, 0.6667, 0.2387], ["N", 0.3333, 1.0, 0.2387], ["N", 0.1667, 0.1667, 0.2387], ["N", 0.3333, 0.5, 0.2387], ["N", 0.5, 0.8333, 0.2387], ["N", 0.5, 0.3333, 0.2387], ["N", 0.6667, 0.6667, 0.2387], ["N", 0.8333, 1.0, 0.2387], ["N", 0.6667, 0.1667, 0.2387], ["N", 0.8333, 0.5, 0.2387], ["N", 0.0, 0.8333, 0.2387], ["N", 1.0, 0.3333, 0.2387], ["H", 0.3333, 1.0, 0.2608], ["H", 0.1667, 0.1667, 0.2608], ["H", 0.3333, 0.5, 0.2608], ["H", 0.5, 0.8333, 0.2608], ["H", 0.6667, 0.6667, 0.2608], ["H", 0.6667, 0.1667, 0.2608], ["H", 0.8333, 0.5, 0.2608], ["H", 0.0, 0.8333, 0.2608], ["H", 1.0, 0.3333, 0.2608], ["O", 0.4896, 0.5504, 0.6995], ["O", 0.6301, 0.7722, 0.7556], ["P", 0.8667, 0.3363, 0.8175], ["O", 0.5836, 0.3983, 0.9168], ["O", 0.8035, 0.0252, 0.7626], ["P", 0.944, 0.9058, 0.7964], ["O", 0.3115, 0.1542, 0.8949], ["Ta", 0.7494, 0.4597, 0.7623], ["O", 0.8296, 0.3978, 0.9245], ["O", 0.6513, 0.2811, 0.9622], ["O", 0.8593, 0.2066, 0.8031], ["O", 0.5892, 0.8047, 0.6997], ["O", 0.9614, 0.8682, 0.7651], ["O", 0.1316, 0.7944, 0.6501], ["P", 0.1089, 0.3908, 0.663], ["O", 0.1715, 0.4141, 0.9599], ["O", 0.1513, 0.3115, 0.6428], ["O", 0.5418, 0.0504, 0.648], ["O", 0.2824, 0.2335, 0.7072], ["O", 0.9054, 0.0612, 0.9243], ["Ta", 0.9992, 0.2124, 0.7751], ["O", 0.6814, 0.2592, 0.7758], ["Ta", 0.3283, 0.8336, 0.9372], ["O", 0.4906, 0.2292, 0.8087], ["O", 0.7167, 0.8948, 0.8896], ["O", 0.0977, 0.1682, 0.7438], ["P", 0.0392, 0.0662, 0.9336], ["O", 0.5795, 0.8968, 0.7935], ["P", 0.6972, 0.8936, 0.7771], ["Ta", 0.3816, 0.8642, 0.7924], ["O", 0.2802, 0.925, 0.9082], ["Ta", 0.776, 0.5503, 0.9206], ["O", 0.1996, 0.6176, 0.9221], ["O", 0.853, 0.2376, 0.9627], ["O", 0.7795, 0.8505, 0.8001], ["P", 0.1595, 0.1076, 0.7222], ["O", 0.5092, 0.3003, 0.756], ["O", 0.855, 0.6872, 0.6482], ["O", 0.5756, 0.3605, 0.6841], ["O", 0.9307, 0.6511, 0.8954], ["O", 0.2668, 0.4089, 0.8362], ["Ta", 0.635, 0.4002, 0.83], ["Ta", 0.3911, 0.3153, 0.9304], ["O", 0.9396, 0.2908, 0.7433], ["O", 0.1657, 0.2105, 0.9338], ["O", 0.7623, 0.3891, 0.7253], ["Ta", 0.4188, 0.3506, 0.6771], ["O", 0.3331, 0.7496, 0.6969], ["P", 0.1731, 0.5481, 0.9516], ["P", 0.6911, 0.1657, 0.6564], ["O", 0.8247, 0.7672, 0.7002], ["O", 0.7033, 0.6728, 0.9061], ["Ta", 0.8829, 0.3373, 0.7103], ["O", 0.3507, 0.2166, 0.6472], ["Ta", 0.3986, 0.5051, 0.8653], ["O", 0.6864, 0.1375, 0.9226], ["O", 0.3079, 0.6178, 0.8612], ["O", 0.5826, 0.6807, 0.8609], ["O", 0.0071, 0.9699, 0.6454], ["Ta", 0.4608, 0.684, 0.6722], ["Ta", 0.1705, 0.6723, 0.6774], ["P", 0.7161, 0.7619, 0.879], ["O", 0.8494, 0.8078, 0.863], ["Ta", 0.6545, 0.6903, 0.72], ["O", 0.3563, 0.919, 0.825], ["O", 0.9859, 0.8268, 0.8168], ["O", 0.7222, 0.3092, 0.644], ["O", 0.6841, 0.8776, 0.9599], ["O", 0.8083, 0.6182, 0.9578], ["O", 0.474, 0.9643, 0.9614], ["O", 0.2056, 0.0162, 0.7387], ["O", 0.2342, 0.5021, 0.6802], ["O", 0.1916, 0.8294, 0.9616], ["P", 0.5211, 0.2022, 0.777], ["O", 0.5971, 0.783, 0.6447], ["O", 0.0206, 0.5236, 0.7], ["O", 0.1398, 0.9197, 0.8668], ["O", 0.3506, 0.4286, 0.9015], ["O", 0.0409, 0.5398, 0.9644], ["O", 0.0921, 0.7817, 0.7023], ["O", 0.6678, 0.5018, 0.7965], ["O", 0.4559, 0.5077, 0.648], ["O", 0.3154, 0.6714, 0.9658], ["O", 0.7333, 0.2908, 0.8359], ["O", 0.0733, 0.971, 0.913], ["O", 0.7967, 0.1286, 0.643], ["O", 0.2959, 0.6623, 0.8005], ["Ta", 0.6792, 0.9571, 0.9254], ["Ta", 0.9784, 0.7179, 0.8546], ["O", 0.8044, 0.5567, 0.8458], ["O", 0.9919, 0.3923, 0.8386], ["O", 0.5078, 0.4146, 0.8536], ["O", 0.3621, 0.1769, 0.9581], ["O", 0.0543, 0.011, 0.6997], ["Ta", 0.9796, 0.8349, 0.6722], ["P", 0.7567, 0.2662, 0.9432], ["P", 0.2072, 0.9998, 0.8942], ["O", 0.9956, 0.2872, 0.6826], ["O", 0.0953, 0.6562, 0.842], ["O", 0.7196, 0.1824, 0.689], ["O", 0.2132, 0.8027, 0.7664], ["O", 0.4464, 0.0453, 0.7708], ["O", 0.8908, 0.4526, 0.7959], ["Ta", 0.0788, 0.8047, 0.7448], ["O", 0.0175, 0.0643, 0.7996], ["O", 0.934, 0.6238, 0.7532], ["O", 0.1235, 0.3758, 0.791], ["Ta", 0.1877, 0.5334, 0.829], ["O", 0.0602, 0.4862, 0.646], ["O", 0.4445, 0.4496, 0.9598], ["O", 0.4915, 0.8416, 0.9165], ["O", 0.3232, 0.7042, 0.6451], ["O", 0.0117, 0.9867, 0.9622], ["O", 0.677, 0.564, 0.7421]]}, "definitions": "The barrier for holes is the channel's valence edge less the insulator's, and that for electrons is the insulator's conduction edge less the channel's. By our own rule, the glass's valence edge passes over one filled level for every 20 anions, which in oxides usually puts it 0.2 to 0.7 eV under the highest, and with nitrogen can put it further. Its conduction edge passes over up to as many empty levels that are spread over fewer than ten atoms.", "run_times": ["r²SCAN and HSE06 on the channel's crystal (4 atoms): 11 s on 16 vCPUs (Intel Xeon).", "melt, quench and vibrations of the glass with PET-MAD, 6 runs (105 atoms): 2,458 to 2,575 s each on 4 vCPUs (AMD EPYC).", "r²SCAN relaxation of the glass in the DFT code, 6 runs (105 atoms): 384 to 1,016 s each on 16 vCPUs (AMD EPYC, Intel Xeon).", "levels of the glass in the DFT code, once with HSE06 and twice with dielectric-dependent PBE0, 6 runs (105 atoms): 274 to 601 s each on 16 vCPUs (AMD EPYC, Intel Xeon).", "melt and quench of the insulator on the channel with PET-MAD, 10 runs (282 atoms): 1,013 to 1,696 s each on 16 vCPUs (AMD EPYC, Intel Xeon).", "r²SCAN relaxation of the stack in the DFT code, 10 runs (372 atoms): 425 to 1,345 s each on 16 vCPUs (AMD EPYC, Intel Xeon)."]}